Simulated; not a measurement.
{"formula": "V3Zn2C", "space_group": "P4_132", "property": "Bader charges", "method": {"name": "r²SCAN, with Bader's analysis of the density", "program": "our DFT code", "known_error": "In our tests on over 100 crystals, our DFT code's and VASP's mean charges of an element differed by 0.01 e in the median, and by about 0.3 e at most, in perchlorates, where our DFT code's match a calculation with all the electrons."}, "notes": ["A Bader charge is not an oxidation state: in a salt it's usually smaller, and in an alloy it also counts how the atoms share the space.", "Our own script averages the atoms' charges, and gives any maximum of the density on a bond between two like atoms of a non-metal or metalloid to those atoms.", "Electrons between the atoms, as in an electride, count as an atom's unless the density has a maximum there."], "structure": {"cell": {"a": 6.583}, "sites": [["V", "12d", 0.125, 0.2118, 0.4618], ["Zn", "8c", 0.0722, 0.0722, 0.0722], ["C", "4a", 0.375, 0.375, 0.375]], "relaxed_in": "r²SCAN", "starting_structure": "a calculated one from the Alexandria database"}, "values": {"mean_charges_e": {"V": 0.99, "Zn": -0.54, "C": -1.89}, "mean_basin_volumes_Å3": {"V": 10.4, "Zn": 14.5, "C": 11.2}}, "ground_state": {"method": "r²SCAN", "program": "our DFT code", "energy_above_hull_meV_per_atom": 9, "magnetic_order": "none"}, "run_times": {"this_property": ["Our DFT code, r²SCAN single point with Bader charges (24 atoms, 500 k-points): 26 s on 16 vCPUs (AMD EPYC)."]}}